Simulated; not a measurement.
{"formula": "C15H17ClN2O", "space_group": "P-1", "property": "band gap under pressure", "method": {"name": "r²SCAN+rVV10, from cells of slightly less and more volume with the shape and atoms relaxed, at 0 K", "program": "dft", "known_error": "In our tests of r²SCAN on nine mostly stiff crystals without moments, the gap's dE/d ln V was on average 1.0 eV from the measured one and its dE/dP 7 meV per GPa, though a soft crystal's error per GPa can be many times that."}, "notes": ["Its molecules, chains or layers are only weakly bound to one another, so the modulus, and any slope per GPa, is rough."], "caution": "Some of these results are doubtful; see the notes after them.", "structure": {"cell": {"a": 6.856, "b": 9.371, "c": 11.215, "alpha": 67.72, "beta": 82.97, "gamma": 76.04}, "sites": [["C", "2i", 0.0449, 0.0681, 0.1968], ["C", "2i", 0.1205, 0.8935, 0.2445], ["C", "2i", 0.1588, 0.8174, 0.1568], ["C", "2i", 0.1772, 0.6463, 0.5837], ["C", "2i", 0.1912, 0.6696, 0.4547], ["C", "2i", 0.2239, 0.4732, 0.8122], ["C", "2i", 0.2273, 0.4953, 0.6807], ["C", "2i", 0.2351, 0.6588, 0.1768], ["C", "2i", 0.2546, 0.5362, 0.4166], ["C", "2i", 0.2698, 0.6104, 0.0623], ["C", "2i", 0.2788, 0.3238, 0.9035], ["C", "2i", 0.2893, 0.3622, 0.6428], ["C", "2i", 0.2995, 0.3882, 0.5098], ["C", "2i", 0.3367, 0.1921, 0.8657], ["C", "2i", 0.3427, 0.2105, 0.7375], ["H", "2i", 0.1149, 0.9047, 0.7754], ["H", "2i", 0.0614, 0.1189, 0.0924], ["H", "2i", 0.1212, 0.9042, 0.4194], ["H", "2i", 0.1291, 0.7486, 0.6115], ["H", "2i", 0.1276, 0.123, 0.2387], ["H", "2i", 0.1253, 0.6007, 0.0374], ["H", "2i", 0.1334, 0.8932, 0.0572], ["H", "2i", 0.1816, 0.5762, 0.8394], ["H", "2i", 0.2804, 0.3071, 1.0046], ["H", "2i", 0.3085, 0.0753, 0.4301], ["H", "2i", 0.3171, 0.9507, 0.5692], ["H", "2i", 0.3408, 0.4324, 0.2827], ["H", "2i", 0.3479, 0.2874, 0.4797], ["H", "2i", 0.3722, 0.4957, 0.0834], ["H", "2i", 0.3278, 0.6982, 0.9791], ["H", "2i", 0.378, 0.0749, 0.9381], ["H", "2i", 0.3896, 0.1084, 0.709], ["O", "2i", 0.2244, 0.019, 0.5007], ["N", "2i", 0.1433, 0.8275, 0.3714], ["N", "2i", 0.2796, 0.5411, 0.2888], ["Cl", "2i", 0.4837, 0.2004, 0.2669]], "relaxed_in": "r²SCAN+rVV10", "starting_structure": "a measured one from the Crystallography Open Database"}, "values": {"gap_slope_with_pressure_meV_per_GPa": -61.2, "gap_slope_with_log_volume_eV": 0.85, "least_direct_gap_slope_with_log_volume_eV": 0.7, "hydrostatic_bulk_modulus_GPa": 13.9}, "ground_state": {"method": "r²SCAN+rVV10", "program": "dft", "energy_above_hull_meV_per_atom": 143, "band_gap_eV": 1.72, "magnetic_order": "none"}, "notes_on_the_results": {"notes": ["With 2% less and more volume (steps of 0.02 in ln V), and the shape and atoms relaxed, the pressure changes by +0.30 and −0.26 GPa, which is a bulk modulus of 13.9 GPa. Each 1% of volume changes a by 0.48%, b by 0.57% and c by 0.21%, and the angles too.", "The r²SCAN+rVV10 gap changes by −16 meV when squeezed and by +18 meV when stretched, so dE/d ln V is 0.85 eV and dE/dP is −61.2 meV per GPa.", "The least direct gap changes by −13 meV when squeezed and by +15 meV when stretched, so its dE/d ln V is 0.70 eV and its dE/dP is −50.1 meV per GPa.", "Its elastic constants didn't settle whether the structure is mechanically stable, and these results are for it with its symmetry kept.", "A slope of under 1 eV in the volume is within the method's error, so even its sign is unsure.", "The remaining notes are on the crystal's structure and ground state.", "Its volume ends 6% smaller than in the measured structure from which it began. The calculation leaves out thermal and zero-point expansion.", "In our tests on crystals of molecules, so narrow a gap in r²SCAN+rVV10 was typically 25 to 40% narrower than HSE06's, which may itself be too narrow."]}, "run_times": {"this_property": ["r²SCAN+rVV10 relaxation in a fixed cell, 11 runs (72 atoms, 72 k-points): from 38 s (1 step) to 6.4 min (7 steps) on 16 vCPUs (Intel Xeon), summing to 27 min.", "r²SCAN+rVV10 single point with band energies, 3 runs (72 atoms, 18 k-points): from 25 s (bands at 52 k-points) to 47 s (bands at 45 k-points) on 16 vCPUs, summing to 1.8 min.", "Together these used 7.6 vCPU-hours."]}}